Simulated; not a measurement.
{"material": "amorphous Si₃₆Al₃₂Ti₂₅P₇ oxide", "nominal_atomic_percent": {"Al": 11.13, "O": 65.22, "P": 2.43, "Si": 12.52, "Ti": 8.7}, "how_its_cells_were_made": "The learned potential PET-MAD-S 1.6 cooled 6 melts of about 101 atoms (starting temperature 3900 to 4300 K) at 86 to 94 K/ps, with its pressure corrected to DFT's, to 45% of their starting temperature, and then to 300 K in a few ps. VASP, in r²SCAN+rVV10 without spin, then relaxed each glass's atoms and volume at 0 K. Springs kept the hot anions from pairing. So fast a quench leaves more disorder than a real glass has, and the composition may really crystallise or unmix.", "cell": "Number 2 of 6. One cell's values scatter about the glass's.", "atoms_in_the_cell": {"Al": 11, "O": 66, "P": 3, "Si": 12, "Ti": 9}, "structure": {"method": "A learned potential's quench, last relaxed in r²SCAN+rVV10 by our DFT code.", "cubic_cell_side_angstrom": 10.845, "positions_angstrom": {"Al": [[9.78, 4.8, 9.21], [3.74, 3.83, 6.98], [7.65, 0.26, 6.1], [3.77, 7.67, 0.19], [6.29, 0.5, 1.77], [6.69, 8.67, 3.19], [0.82, 9.07, 10.63], [9.28, 5.46, 1.26], [4.9, 1.63, 5.7], [0.63, 8.99, 7.74], [8.97, 7.63, 9.05]], "O": [[3.11, 7.43, 4.95], [8.63, 1.01, 7.45], [10.28, 10.05, 7.04], [7.36, 5.48, 1.44], [4.82, 5.62, 4.26], [0.54, 10.7, 0.25], [8.06, 3.99, 9.15], [2.66, 4.42, 3.7], [10.61, 0.84, 8.86], [0.46, 3.15, 4.56], [8.87, 10.84, 4.93], [4.36, 3.34, 5.16], [8.75, 3.34, 6.19], [2.67, 8.89, 10.29], [4.67, 0.79, 2.14], [6.62, 9.81, 6.58], [2.51, 4.38, 0.36], [9.73, 9.24, 2.89], [6.3, 1.84, 8.7], [4.12, 0.54, 4.69], [3.25, 7.33, 1.77], [8.88, 3.71, 1.81], [3.88, 6.21, 10.08], [10.61, 8.52, 9.24], [3.87, 5.66, 6.68], [7.47, 8.22, 4.65], [2.46, 1.87, 3.14], [9.82, 6.53, 2.5], [10.2, 7.79, 5.45], [9.43, 1.05, 2.61], [2.06, 3.66, 6.77], [0.12, 5.47, 5.85], [6.6, 1.62, 5.95], [4.97, 8.6, 3.39], [1.06, 2.38, 10.53], [6.65, 10.41, 0.35], [0.13, 1.54, 6.51], [4.39, 10.7, 8.93], [5.37, 8.34, 10.74], [10.63, 4.72, 0.01], [4.17, 2.01, 7.29], [1.98, 10.02, 8.13], [6.48, 4.05, 6.7], [5.63, 7.34, 6.24], [10.57, 3.7, 8.17], [5.8, 4.11, 0.22], [2.66, 10.08, 2.88], [1.1, 7.8, 3.56], [7.1, 3.78, 3.95], [8.11, 7.77, 7.27], [0.75, 3.54, 2.06], [4.05, 8.16, 8.25], [1.42, 7.66, 6.97], [7.77, 8.6, 9.95], [4.0, 2.23, 9.98], [7.19, 8.23, 1.54], [8.04, 5.73, 5.33], [0.44, 8.04, 1.06], [9.74, 6.24, 8.17], [6.35, 6.25, 8.97], [9.42, 1.73, 0.1], [4.85, 3.74, 2.65], [4.33, 4.36, 8.57], [8.76, 6.15, 10.4], [7.18, 2.02, 1.6], [7.28, 10.41, 2.97]], "P": [[6.77, 8.88, 0.21], [4.18, 4.25, 3.9], [10.17, 0.68, 7.41]], "Si": [[8.92, 10.55, 3.39], [1.05, 3.77, 0.5], [3.48, 0.6, 3.2], [4.72, 1.43, 8.76], [1.51, 3.14, 3.42], [7.59, 4.2, 5.44], [6.99, 8.31, 6.18], [10.66, 7.91, 2.52], [8.85, 2.11, 1.55], [4.39, 6.65, 5.5], [0.01, 1.17, 10.41], [3.31, 9.5, 8.83]], "Ti": [[1.04, 7.03, 5.37], [7.49, 2.8, 7.65], [3.18, 8.36, 3.2], [4.6, 6.41, 8.42], [6.79, 3.92, 2.15], [0.35, 3.5, 6.47], [9.38, 6.47, 6.3], [7.08, 5.21, 10.2], [4.07, 4.01, 10.35]]}}, "density": {"method": "The volume that VASP's r²SCAN+rVV10 gave after the learned potential's quench.", "known_error": "It was 4% from the measured density (root mean square) in 45 oxide glasses and dense films.", "g_per_cm3": 2.88}, "thermal_conductivity": {"method": "Calculated by the harmonic theory of Allen and Feldman, in r²SCAN+rVV10 without spin, by our plane-wave PAW DFT code. That relaxed the cell's atoms again at its volume, to 0.003 eV/Å, and found its force constants by perturbation theory, at 500 eV and Γ. They were interpolated to 4×4×4 wavevectors, with the long-ranged forces of the Born charges. A mode's diffusivity sums its couplings to the others by the heat flux, and we gave that sum's delta function a Gaussian's standard deviation of 1.4 meV, which is four spacings of the lower half of the modes. The modes have Bose–Einstein statistics, and the structure is frozen at every temperature. Anharmonicity, the long free paths of sound waves, any electrons' heat and a film's interfaces are left out.", "known_error": "It usually reads low, and it failed its check on films. For about 55 bulk oxide glasses at room temperature, it gave a median 0.8 of the measured value, and 0.65 to 1.1 for eight in ten. About a quarter of those were measured as diffusivities, which we multiplied by our own heat capacities. For 19 oxide and nitride films the median was 0.8 too, but that range was 0.5 to 1.6, and it predicted the changes between one laboratory's films no better than assuming none. In–Zn and In–Ga–Zn oxides read 0.45 to 0.75, and no oxide of Hf or Zr could be checked. Other temperatures are nearly unchecked, and the cold values can be much lower still, as Si₃N₄'s was at 100 K.", "at_300_k_w_per_m_k": 0.957, "along_x_y_and_z_at_300_k_w_per_m_k": [0.923, 0.979, 0.968], "by_temperature_w_per_m_k": {"100 K": 0.456, "150 K": 0.649, "200 K": 0.785, "250 K": 0.883, "300 K": 0.957, "400 K": 1.06, "500 K": 1.12, "600 K": 1.15}}, "dielectric_response": {"method": "Perturbation theory in r²SCAN+rVV10 by our DFT code, on a shifted 2×2×2 mesh, with the ions' part from the harmonic modes at Γ. One soft mode can dominate that part in a cell.", "known_error": "These weren't themselves checked against measurements. In 356 oxide cells both constants were a median 2% above those of a method in VASP, whose static constant erred by about 25% against measured oxides. That one was 1.6 to 1.8 times too high for five of nine films with much La or Zr, and only 0.4 to 0.6 of the four highest measured constants, those of Nb₂O₅, SrTa₂O₆, LaLuO₃ and a bismuth borate.", "electronic_dielectric_constant": 2.96, "static_dielectric_constant": 7.43, "mean_born_charges_e": {"Al": 2.89, "O": -1.85, "P": 3.79, "Si": 3.52, "Ti": 4.11}}, "run_times": ["r²SCAN+rVV10 relaxation, perturbation theory with a field and Allen–Feldman sums in our DFT code (101 atoms): 483 s on 16 vCPUs (AMD EPYC)."]}